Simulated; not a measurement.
{"material": "amorphous Ba₀.₈Ti₀.₂O₁.₂ on GaN", "family": "amorphous insulators on GaN and silicon carbide", "design": {"channel": "GaN", "host": "Ba", "guest": "Ti", "share": 0.2, "nitrogen": 0}, "what": "band alignment of amorphous Ba₀.₈Ti₀.₂O₁.₂ on GaN(0001)", "method": "The line-up is the mean of 10 stacks in r²SCAN, and the insulator's edges are the median of 6 vibrating cells in dielectric-dependent PBE0. All were quenched with the learned potential PET-MAD. The channel's edges are HSE06's, with spin–orbit coupling. The code is our DFT code, but for the channel's lattice and spin–orbit shift and the permittivity, which are VASP's. The interfaces are abrupt, with no interlayer. A stack has a gap if r²SCAN gives it over 0.3 eV at its one k-point. The others are averaged in, and the barriers are unsound if they are the majority. The optical permittivity is from r²SCAN in VASP.", "check_against_measurements": {"summary": "Barriers for holes were compared with 18 photoemission values from three groups, mostly of simple oxides on GaN. A change of insulator within one group's values was 0.63 eV off, against 1.03 eV for predicting no change, but among the metal oxides alone it was hardly better than predicting no change. Barriers for electrons failed the same check (1.6 eV off, no better than no change), and oxynitrides, the interface's own dipole and the other properties are unchecked.", "properties": {"barrier for holes": {"bar": "missed, with an error in a change of 0.63 eV, where 0.5 was allowed and predicting no change gives 1.03", "least_change_taken_as_resolved": "0.65 eV"}}, "failed": {"barrier for electrons": "an error in a change of 1.63 eV, against a bar of 0.50 and 1.60 for predicting no change"}}, "known_limit": "Against 12 measured cases on GaN and SiC, ten of this method's conduction edges were within about 0.8 eV, as often high as low. MgO's was about 3 eV too low, and that of an oxide of Al and Ti 1.5 eV too high. So a change in the barrier for electrons between insulators was no better than predicting none.", "caveats": ["By our own rule, a cell is partly crystallised if its cations' strongest Bragg peak is over half a perfect crystal's. Glassy ones have 0.15 to 0.4 of it, and some lie between.", "The hybrid's gaps of these glasses can miss those of real films by about 2 eV either way. Silica's is 9.9 eV against a measured 8.9 (Afanas'ev and Stesmans, 2000), and MgO's barriers on GaN are 2.3 eV for holes and 0.1 for electrons, against a measured 1.2 and 2.8 (Supardan and colleagues, 2019)."], "percent_of_stacks_with_a_gap": 100.0, "channel_gap_ev": 3.154, "values": {"electron_barrier_ev": 1.279, "hole_barrier_ev": 0.214, "insulator_gap_ev": 4.648, "density_g_cm3": 4.785, "optical_permittivity": 3.416}, "standard_errors_of_sampling": {"electron_barrier_ev": 0.113, "hole_barrier_ev": 0.096, "insulator_gap_ev": 0.12, "density_g_cm3": 0.053, "optical_permittivity": 0.033}, "partly_crystallised_but_counted_with_the_rest": {"stacks": "0 of 10", "cells_of_the_glass": "0 of 6"}, "definitions": "The barrier for holes is the channel's valence edge less the insulator's, and that for electrons is the insulator's conduction edge less the channel's. By our own rule, the glass's valence edge passes over one filled level for every 20 anions, which in oxides usually puts it 0.2 to 0.7 eV under the highest, and with nitrogen can put it further. Its conduction edge passes over up to as many empty levels that are spread over fewer than ten atoms.", "run_times": ["r²SCAN and HSE06 on the channel's crystal in our DFT code (4 atoms): 11 s on 16 vCPUs (Intel Xeon).", "melt, quench and vibrations of the glass with PET-MAD, 6 runs (88 atoms): 567 to 1,671 s each on 4 vCPUs (AMD EPYC, Intel Xeon).", "r²SCAN relaxation of the glass in our DFT code, 6 runs (88 atoms): 471 to 1,022 s each on 16 vCPUs (Intel Xeon).", "levels of the glass in our DFT code, once with HSE06 and twice with dielectric-dependent PBE0, 6 runs (88 atoms): 453 to 738 s each on 16 vCPUs (Intel Xeon).", "melt and quench of the insulator on the channel with PET-MAD, 10 runs (276 atoms): 852 to 2,366 s each on 16 vCPUs (AMD EPYC).", "r²SCAN relaxation of the stack in our DFT code, 10 runs (366 atoms): 873 to 1,919 s each on 16 vCPUs (Intel Xeon)."]}